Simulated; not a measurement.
{"formula": "Fe2TiO4", "space_group": "Imma", "property": "relaxed structure and ground state", "method": {"name": "PBE0", "program": "dft", "in_general": "The crystal is relaxed with density functional theory in a plane-wave PAW code, using PBE0, a hybrid functional with a quarter of exact exchange, with spin. DFT starts from a learned potential's guess (PET-MAD or PET-OMat) where that lies near the starting structure, and from the starting structure too where the guess goes far. A few collinear magnetic orders are tried wherever a moment survives, and the relaxation keeps the starting symmetry unless such an order lowers it. All this is at 0 K, for perfectly ordered crystals, without zero-point energy, spin–orbit coupling, a Hubbard U or long-range dispersion forces. Here r²SCAN relaxes each crystal first and searches its magnetic orders. PBE0 then relaxes it again on a coarser k-mesh, and its energy is corrected to the usual mesh by the change that r²SCAN shows between the two. In HSE06, where we tested it, that leaves an error of about 2 meV per atom in an insulator, and up to 20 in a metal. Where both functionals give a crystal no moments and a gap of over 0.15 eV, and r²SCAN shows that the coarser mesh displaces its structure, that is corrected in the same way.", "caveats": ["The real crystal is a cubic inverse spinel, with Ti and Fe mixed on the octahedral sites. This is an ordered model of it, in Imma, whose a and b axes lie at 45° to the cube's."]}, "caution": "Some of these results are doubtful; see the notes after them.", "values": {"volume_Å3_per_atom": 11.07, "density_g_per_cm3": 4.79, "band_gap_eV": 2.08, "least_direct_gap_eV": 2.22, "magnetic_order": "ferrimagnetic", "net_spin_moment_μB_per_formula_unit": 0.0, "largest_atomic_spin_moment_μB": 3.44}, "structure": {"cell": {"a": 5.862, "b": 5.951, "c": 8.882}, "sites": [["Fe", "4c", 0.25, 0.25, 0.25], ["Fe", "4e", 0, 0.25, 0.638], ["Ti", "4a", 0, 0, 0], ["O", "8h", 0, 0.0051, 0.2174], ["O", "8i", 0.2246, 0.25, 0.0021]], "relaxed_in": "PBE0", "starting_structure": "a guess, made by putting its elements into the structure of NiFe2O4 from the Materials Project", "before_relaxation": {"space_group": "Imma", "cell": {"a": 6.054, "b": 6.057, "c": 8.507}, "sites": [["Fe", "4c", 0.25, 0.25, 0.25], ["Fe", "4e", 0, 0.25, 0.6225], ["Ti", "4a", 0, 0, 0], ["O", "8h", 0, 0.0135, 0.2477], ["O", "8i", 0.2404, 0.25, 0.0084]]}}, "notes_on_the_results": {"notes": ["Relaxed Fe₂TiO₄: space group Imma, 14 atoms in the primitive cell, 11.07 Å³ per atom, 4.79 g/cm³", "Neighbours: Fe1 has 6 O (4 at 2.09 and 2 at 2.21 Å) [FeO₆ octahedron, angles 79 to 101°]. Fe2 has 4 O (2 at 1.99 and 2 at 2.04 Å) [FeO₄ tetrahedron, angles 100 to 113°]. Ti has 6 O (2 at 1.93 and 4 at 1.99 Å) [TiO₆ octahedron, angles 83 to 97°]. O1 has 1 Ti at 1.93 Å and 3 Fe (1 at 1.99 and 2 at 2.09 Å). O2 has 2 Ti at 1.99 Å and 2 Fe at 2.04 and 2.21 Å. The shortest Fe–Fe distance is 2.93 Å, Ti–Ti 2.98 Å and Fe–Ti 3.05 Å.", "DFT ends in this structure both from the starting structure and from a learned potential's guess.", "Formation energy: −2.281 eV per atom, from ferromagnetic bcc Fe (space group Im-3m), ω-Ti (space group P6/mmm; PBE0 puts this form 12 meV per atom lower than hcp Ti) and O₂ molecules.", "Magnetism: ferrimagnetic, with no net moment. Spins are parallel out to 2.93 Å, and opposed in all of the Fe1–Fe2 pairs at 3.46 Å and in none of the Fe2–Fe2 pairs at 3.54 Å. The moments within atomic spheres, whose radii are about 0.4 of each atom's shortest bond and so grow with it, are Fe1 3.44, Fe2 −3.33, O1 0.03 μB. r²SCAN's lowest order has no gap, so the orders were also searched in r²SCAN with a U, and its best with opposed spins was then relaxed in PBE0, as were parallel spins. In PBE0 it lies 33 meV per Fe below them. In r²SCAN itself, the best order with opposed spins lies 15.7 meV per Fe below parallel spins.", "The d or f electrons can settle in several states. Started from orbitals that a U had ordered, they end 26 meV per atom lower than from the usual start, before PBE0 moves any atom, and that state is given. The U itself isn't in the result.", "PBE0 began from r²SCAN's result, and ran on a coarser k-mesh. r²SCAN makes this crystal a metal, unlike PBE0, so it can't correct the energy for that mesh, which may leave it off by a few meV per atom.", "r²SCAN had relaxed the crystal to 10.81 Å³ per atom.", "The first relaxation, in r²SCAN, ended with no gap, so PBE0 was also started from the starting structure. That start ended 59 meV per atom higher. The first one's result is given.", "Band gap (PBE0): 2.08 eV, indirect, from the zone-boundary point k = (0, 0, 1) to Γ. Both edges belong to the minority spin. The least direct gap within one spin is 2.22 eV, at the zone-boundary point k = (0, 0, 1). Here k is in the reciprocal axes of the conventional cell. On this structure r²SCAN has no gap."]}, "run_times": {"this_calculation": ["The learned potential PET-OMat, first guess at the structure, which DFT may not use (14 atoms): 14 s on 4 vCPUs (AMD EPYC).", "r²SCAN single point, 22 runs (14 atoms): from 10 s (5×5×5 k-mesh, light settings) to 4.2 min (5×5×5 k-mesh, spin-polarised, light settings) on 4 vCPUs, summing to 18 min.", "r²SCAN single point, 31 runs (spin-polarised): from 16 s (28 atoms, 64 k-points, light settings) to 4.2 min (28 atoms, 288 k-points) on 16 vCPUs, summing to 38 min.", "r²SCAN relaxation, 6 runs (spin-polarised): from 82 s (14 atoms, 245 k-points, 7 steps) to 11 min (28 atoms, 150 k-points, 8 steps) on 16 vCPUs (Intel Xeon), summing to 31 min.", "r²SCAN+U single point, 37 runs: from 7 s (14 atoms, 48 k-points, spin-polarised, light settings) to 8.1 min (14 atoms, 4×4×4 k-mesh, spin-polarised, light settings) on 4 vCPUs, summing to 48 min.", "r²SCAN+U single point, 18 runs (spin-polarised): from 20 s (14 atoms, 245 k-points) to 3.6 min (28 atoms, 36 k-points, light settings) on 16 vCPUs, summing to 18 min.", "r²SCAN+U search for the lowest filling of the orbitals, 4 runs (14 atoms, 16 k-points, spin-polarised, light settings): 7 s to 4.8 min each on 4 vCPUs (Intel Xeon), summing to 7.3 min.", "PBE0 single point, 2 runs (28 atoms, 54 k-points, spin-polarised): 13 to 37 min each on 32 vCPUs.", "PBE0 single point, 11 runs (14 atoms, spin-polarised): from 3.1 min (4×4×4 k-mesh) to 32 min (108 k-points) on 16 vCPUs, summing to 2.0 h.", "PBEsol+U single point, 12 runs (spin-polarised): from 4 s to 77 s (both of those: 14 atoms, 16 k-points) on 4 vCPUs (Intel Xeon), summing to 5.2 min.", "PBEsol+U search for the lowest filling of the orbitals, 6 runs (spin-polarised, light settings): from 33 s to 8.4 min (both of those: 14 atoms, 16 k-points) on 4 vCPUs (Intel Xeon), summing to 21 min.", "PBE0 relaxation, 5 runs (14 atoms, spin-polarised): from 20 min (4×4×4 k-mesh, 7 steps) to 84 min (4×4×4 k-mesh, 8 steps) on 16 vCPUs (AMD EPYC), summing to 3.2 h.", "PBE0 relaxation (28 atoms, 54 k-points, spin-polarised, 8 steps): 97 min on 32 vCPUs (AMD EPYC).", "r²SCAN+U single point, with its SCF unconverged (28 atoms, 36 k-points, spin-polarised, light settings): 16 min on 4 vCPUs (Intel Xeon).", "r²SCAN single point with band energies (14 atoms, 576 k-points, bands at 244 k-points, spin-polarised): 65 s on 16 vCPUs (Intel Xeon).", "PBE0 single point with band energies (14 atoms, 5×5×5 k-mesh, bands at 6 k-points, spin-polarised): 9.3 min on 16 vCPUs (AMD EPYC).", "Together these used 196 vCPU-hours."]}}